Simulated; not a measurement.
{"series": "S atoms through sheets with a divacancy", "what_changes": "the sheet", "about": "These values are gathered from the members' own records, and the series may have further members that aren't given here. A pair of members is compared in the methods that have both. The methods disagree on it if two put it in opposite orders, each by more than any stated margin, and it's otherwise too close to tell if one is within that margin. Signs are counted likewise. A percentage is null where the mean size is within the margin. Agreement between methods doesn't show that they're right.", "quantities": [{"quantity": "the barrier for one neutral atom to pass through, from where it lands on the upper face (0 where it falls into the opening; a low one can hide a deep trap, as it leaves out the energy to get away), in eV", "methods_and_checks": ["Plane-wave PAW DFT in VASP 6.6.1, on a neutral, free-standing sheet. r²SCAN+rVV10 (in TaS₂ and NbS₂, rev-vdW-DF2) relaxed the minima and paths, which the learned potential PET-MAD-S 1.6 proposed, and the other functionals are single points at its structures. Energies are static, with no zero-point terms. This kind missed its only measured barrier: r²SCAN+rVV10 gives 4.2 eV for H through flat graphene, four times the 1.0 eV that one lab infers for it (Sun et al., arXiv:1912.09220), perhaps of another process. H's binding to graphene is within 3% of a value inferred from its lifetime on graphite, and Si's bond in graphene's vacancy within 4% of its imaged length. Six of seven observed sites or moments are right. The exception is H on h-BN, which is seen on B in a thin film, and here rests unbonded. Nothing is checked for the chalcogenides, or for a barrier at a defect. The search can miss a lower path or minimum. Two random cases that were searched again, harder and from another seed, gave the same within 1 meV, which is too few to say how often. The cell's size is still untested for atoms. The other functionals are at the main one's lattice constant, so part of their spread is strain. In graphene and h-BN, RPBE gains about 0.8 eV for each Å by which the sheet's bonds lengthen in all, which can be most of a low barrier, and rev-vdW-DF2 a third of that. "], "members": [{"member": "graphene", "note": "From above the atom relaxes as far as it does from below, so no barrier was found on the way in. What holds it back is the depth of its minimum. Another drop stopped further out, at a height of 1.2 Å and 1.7 eV higher in r²SCAN+rVV10, and the hop in from there wasn't climbed. In r²SCAN+rVV10 the opening holds the atom 5.5 eV more tightly than the perfect sheet's face does, so getting away costs more than passing.", "r²SCAN+rVV10": 0.0}, {"member": "monolayer h-BN", "note": "In r²SCAN+rVV10 no hump of the path rises 0.02 eV over its highest minimum, so that minimum is given as its top. In r²SCAN+rVV10 the top lies 6.7 eV under the free atom, so the barrier and any rate are only those of moving between two bound sites, and not of getting free. In r²SCAN+rVV10 the opening holds the atom 6.0 eV more tightly than the perfect sheet's face does, so getting away costs more than passing.", "r²SCAN+rVV10": 0.0, "HSE06+D3(BJ)": 0.0, "rev-vdW-DF2": 0.0, "RPBE+D3(0)": 0.0}]}, {"quantity": "the atom's binding energy in the deepest minimum that was found at the opening with the sheet's atoms in their places, from the free atom (positive where it binds), in eV", "methods_and_checks": ["Plane-wave PAW DFT in VASP 6.6.1, on a neutral, free-standing sheet. r²SCAN+rVV10 (in TaS₂ and NbS₂, rev-vdW-DF2) relaxed the minima and paths, which the learned potential PET-MAD-S 1.6 proposed, and the other functionals are single points at its structures. Energies are static, with no zero-point terms. This kind missed its only measured barrier: r²SCAN+rVV10 gives 4.2 eV for H through flat graphene, four times the 1.0 eV that one lab infers for it (Sun et al., arXiv:1912.09220), perhaps of another process. H's binding to graphene is within 3% of a value inferred from its lifetime on graphite, and Si's bond in graphene's vacancy within 4% of its imaged length. Six of seven observed sites or moments are right. The exception is H on h-BN, which is seen on B in a thin film, and here rests unbonded. Nothing is checked for the chalcogenides, or for a barrier at a defect. The search can miss a lower path or minimum. Two random cases that were searched again, harder and from another seed, gave the same within 1 meV, which is too few to say how often. The cell's size is still untested for atoms. The other functionals are at the main one's lattice constant, so part of their spread is strain. In graphene and h-BN, RPBE gains about 0.8 eV for each Å by which the sheet's bonds lengthen in all, which can be most of a low barrier, and rev-vdW-DF2 a third of that. "], "members": [{"member": "graphene", "r²SCAN+rVV10": 6.1, "HSE06+D3(BJ)": 6.33, "rev-vdW-DF2": 5.7, "RPBE+D3(0)": 5.06}, {"member": "monolayer h-BN", "r²SCAN+rVV10": 6.74, "HSE06+D3(BJ)": 6.88, "rev-vdW-DF2": 6.39, "RPBE+D3(0)": 5.89}], "agreement": {"margin": 0.1, "all methods": {"on_each_member's_sign": {"agree": 2, "disagree": 0}, "on_each_pair's_order": {"agree": 1, "disagree": 0}}, "HSE06+D3(BJ) against r²SCAN+rVV10": {"on_each_member's_sign": {"agree": 2, "disagree": 0}, "on_each_pair's_order": {"agree": 1, "disagree": 0}, "mean_difference": 0.185, "mean_absolute_difference_as_percent_of_the_mean_size": 2.9, "mean_absolute_difference_in_changes_between_members_as_percent_of_their_mean_size": 14.1}, "rev-vdW-DF2 against r²SCAN+rVV10": {"on_each_member's_sign": {"agree": 2, "disagree": 0}, "on_each_pair's_order": {"agree": 1, "disagree": 0}, "mean_difference": -0.375, "mean_absolute_difference_as_percent_of_the_mean_size": 5.8, "mean_absolute_difference_in_changes_between_members_as_percent_of_their_mean_size": 7.8}, "RPBE+D3(0) against r²SCAN+rVV10": {"on_each_member's_sign": {"agree": 2, "disagree": 0}, "on_each_pair's_order": {"agree": 1, "disagree": 0}, "mean_difference": -0.945, "mean_absolute_difference_as_percent_of_the_mean_size": 14.7, "mean_absolute_difference_in_changes_between_members_as_percent_of_their_mean_size": 29.7}}}]}